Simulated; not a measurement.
{"formula": "MgRhPt2", "space_group": "Cmmm", "property": "plasma frequency and Fermi velocity", "method": {"name": "r²SCAN", "program": "The DFT code and BoltzTraP2 26.3.1", "known_error": "In our tests on 28 metals, its plasma frequencies missed the measured ones by 13% in the median and were mostly too high, most of all in the magnets Fe and FeSn, at 1.7 and 2.6 times the measured."}, "notes": ["BoltzTraP2 interpolated the bands from 1343 irreducible k-points. The sums over the Fermi surface are at 300 K, without spin–orbit coupling. The plasma frequency is Drude's, unscreened. All electrons are taken to have one mean free path λ, which isn't calculated. Correlations that make electrons heavier are left out."], "structure": {"cell": {"a": 5.553, "b": 7.656, "c": 2.787}, "sites": [["Mg", "2a", 0, 0, 0], ["Rh", "2b", 0.5, 0, 0], ["Pt", "4f", 0.25, 0.25, 0.5]], "relaxed_in": "r²SCAN", "starting_structure": "a calculated one from the Alexandria database"}, "values": {"plasma_frequency_eV": 7.05, "rms_fermi_velocity_1e5_m_per_s": 6.24, "resistivity_times_mean_free_path_1e-16_ohm_m2": 6.44, "lowest_plasma_frequency_eV": 6.21, "highest_plasma_frequency_eV": 7.94, "resistivity_times_mean_free_path_along_best_axis_1e-16_ohm_m2": 5.21, "resistivity_times_mean_free_path_along_worst_axis_1e-16_ohm_m2": 8.26}, "ground_state": {"method": "r²SCAN", "program": "dft", "energy_above_hull_meV_per_atom": 19, "magnetic_order": "none"}, "notes_on_the_results": {"notes": ["The plasma frequency is 7.94 eV along c, 6.90 along a and 6.21 along b, with a root mean square of 7.05. On their own k-mesh, these sums have 0.72 states per eV and atom at the Fermi level.", "The resistivity times λ is 5.21 × 10⁻¹⁶ Ω m² along c, 6.55 along a and 8.26 along b, with a harmonic mean of 6.44."]}, "run_times": {"this_property": ["r²SCAN single point with band energies, 4 runs (4 atoms, 686 k-points): from 10 s (bands at 198 k-points) to 16 s (bands at 553 k-points) on 4 vCPUs (AMD EPYC), summing to 55 s.", "r²SCAN single point with band energies (4 atoms, 686 k-points, bands at 1,343 k-points): 8 s on 16 vCPUs (AMD EPYC).", "BoltzTraP2, band interpolation and Boltzmann transport, 3 runs (4 atoms, 7 bands): from 12 s (198 irreducible k-points) to 16 s (1,343 irreducible k-points) on 4 vCPUs (Intel Xeon), summing to 41 s.", "Together these used 8.5 vCPU-minutes."]}}